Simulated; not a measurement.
{"formula": "C17H14O3S", "space_group": "P-1", "property": "refractive index and optical absorption", "method": {"name": "r²SCAN+rVV10 by independent particles, moved to HSE06's gap, without excitons, local fields, phonons or spin–orbit coupling", "program": "dft", "known_error": "In our tests on three crystals of molecules or rare-gas atoms the refractive index was 6 to 9% too high, partly because their relaxed cells are denser than the measured ones."}, "notes": ["Local fields, which are strong in a molecule or a molecular ion, would lower the index most along its bonds, and can halve the birefringence, though they hardly changed a carbonate's.", "The onsets rest on HSE06's gap, which is too narrow in such crystals, and leave out excitons, which lower a real edge and so take back much of that error, or reverse it. In our two tests, that gap lay 0.3 and 0.4 eV above the measured edge of absorption.", "Coordinates of k are in the reciprocal axes of the conventional cell.", "The remaining notes are on the crystal's structure and ground state.", "In a crystal of molecules, the gap in r²SCAN+rVV10 was typically 35 to 45% narrower than by G₀W₀ in our tests."], "structure": {"cell": {"a": 8.663, "b": 9.281, "c": 9.649, "alpha": 69.52, "beta": 71.73, "gamma": 82.59}, "sites": [["C", "2i", 0.0226, 0.325, 0.2102], ["C", "2i", 0.0595, 0.2816, 0.4699], ["C", "2i", 0.0719, 0.3074, 0.0658], ["C", "2i", 0.1161, 0.2643, 0.313], ["C", "2i", 0.2039, 0.8365, 0.0778], ["C", "2i", 0.2169, 0.228, 0.0238], ["C", "2i", 0.2261, 0.9094, 0.9229], ["C", "2i", 0.2522, 0.6808, 0.1296], ["C", "2i", 0.2625, 0.187, 0.2667], ["C", "2i", 0.2959, 0.8351, 0.8117], ["C", "2i", 0.3139, 0.1675, 0.1228], ["C", "2i", 0.3196, 0.6028, 0.0266], ["C", "2i", 0.3144, 0.9083, 0.6525], ["C", "2i", 0.344, 0.677, 0.8663], ["C", "2i", 0.3805, 0.8291, 0.5503], ["C", "2i", 0.4136, 0.5999, 0.7573], ["C", "2i", 0.4321, 0.6744, 0.6027], ["H", "2i", -0.0001, 0.3555, 0.9858], ["H", "2i", 0.0037, 0.1752, 0.5568], ["H", "2i", 0.0318, 0.626, 0.5264], ["H", "2i", 0.0894, 0.612, 0.7565], ["H", "2i", 0.1596, 0.3046, 0.5048], ["H", "2i", 0.1467, 0.8977, 0.1585], ["H", "2i", 0.2335, 0.6226, 0.2523], ["H", "2i", 0.2755, 0.0275, 0.6126], ["H", "2i", 0.3392, 0.1439, 0.3431], ["H", "2i", 0.3536, 0.4822, 0.0672], ["H", "2i", 0.3954, 0.8847, 0.428], ["H", "2i", 0.4274, 0.1074, 0.0876], ["H", "2i", 0.4518, 0.4804, 0.7985], ["H", "2i", 0.4862, 0.6151, 0.5194], ["O", "2i", 0.1676, 0.0602, 0.8692], ["O", "2i", 0.2137, 0.3288, 0.7363], ["O", "2i", 0.4439, 0.1575, 0.805], ["S", "2i", 0.2754, 0.2031, 0.8429]], "relaxed_in": "r²SCAN+rVV10", "starting_structure": "a measured one from the Crystallography Open Database"}, "values": {"refractive_index_at_long_wavelengths": 1.81, "electronic_permittivity": 3.27, "refractive_index_at_589_nm": 1.87, "refractive_index_at_589_nm_by_polarisation": {"at 30° from a": 1.59, "at 43° from b": 1.91, "at 18° from c": 2.08}, "birefringence_at_long_wavelengths": 0.418, "birefringence_at_589_nm": 0.488, "abbe_number": 17, "onset_of_direct_absorption_at_1_per_μm_eV": 3.91, "onset_above_band_gap_eV": 0.11, "onset_of_direct_absorption_at_10_per_μm_eV": 4.01, "direct_absorption_at_589_nm_per_μm": 0, "efficiency_of_an_ideal_solar_cell_0.5_μm_thick_by_direct_absorption_percent": 0.1}, "ground_state": {"method": "r²SCAN+rVV10", "program": "dft", "energy_above_hull_meV_per_atom": 199, "magnetic_order": "none"}, "notes_on_the_results": {"notes": ["Every transition is moved up by 0.68 eV, which makes the least direct gap 3.86 eV, as in HSE06. The band gap in HSE06 is 3.80 eV, and without phonons nothing is absorbed between the two.", "The transition across r²SCAN+rVV10's least direct gap, at the zone-boundary point k = (0.5, 0.5, 0), is forbidden or nearly so: its Kane energy 2|p|²/m is under 0.01 eV. The first transition at that point whose mean Kane energy is 1 eV or more lies 0.82 eV higher.", "Some polarisation reaches 1 per μm at 3.88 eV, and at 4.77 eV all of them do, a spread of 0.90 eV. The first polarisation lies at 44° from b and the last at 33° from a, 40° apart. In between, the strongest absorption falls back to 1.5 per μm, at 4.58 eV.", "Up to 11 eV, the mean ε₂, smoothed by 0.1 eV, has peaks of 2.2 at 4.1 eV, 6.7 at 5.0 eV and 1.4 at 7.5 eV."]}, "run_times": {"this_property": ["HSE06 single point with band energies (70 atoms, 8 k-points, bands at 4 k-points): 64 s on 32 vCPUs (Intel Xeon).", "r²SCAN+rVV10 single point with independent-particle optics (70 atoms, 36 k-points, 274 bands, k·p interpolation between the k-points): 2.0 min on 16 vCPUs (Intel Xeon).", "r²SCAN+rVV10 single point with independent-particle optics (70 atoms, 36 k-points, 1 k-point for the optics, 98 empty bands): 26 s on 16 vCPUs (AMD EPYC).", "Together these used 73 vCPU-minutes."]}}